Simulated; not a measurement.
{"formula": "CuAlS2", "space_group": "P-4m2", "property": "point defect", "of": {"defect": "interstitial S"}, "method": {"name": "r²SCAN supercell at one k-point, searched from several starting structures in PBEsol, corrected for its size, and set against HSE06's band edges", "program": "VASP 6.6.1, with our DFT code for the band edges and the permittivity, and pydefect 0.10.1 for the correction"}, "notes": ["Charges from +2 to −2 were calculated, in a supercell of 48 atoms whose images lie 9.9 Å apart. There, at one mean-value k-point, away from Γ, VASP relaxed 19 defect structures with PBEsol, and then, with r²SCAN, the best at each charge that the defect held. A relaxation stops, often at its first step in the second functional, once it is predicted to gain under 4 meV more in the first or 8 meV in the second, and that gain is counted. One that runs out of steps may have up to 50 meV left. The size correction (after Kumagai and Oba) uses a static permittivity of 7.7 to 8.2 by axis.", "The remaining notes are on the crystal's structure and ground state.", "r²SCAN puts Cu's and Ag's filled d levels too high, so such a compound's gap is typically 0.6 to 1.1 eV too narrow, and can close."], "caution": "Some of these results are doubtful; see the notes after them.", "values": {"host_band_gap_eV": 2.76, "stable_charges": [0, -2], "further_charges_may_be_stable": true, "transition_levels": [{"charges": "0/-2", "above_valence_band_eV": 2.05, "below_conduction_band_eV": 0.7}], "formation_energy_with_fermi_level_at_valence_band_top_eV": {"0": 2.56, "-1": 4.69, "-2": 6.66}, "formation_energy_with_fermi_level_in_mid_gap_eV": 2.56, "growth_for_these_energies": {"favours_the_defect": "most", "chemical_potentials_from_elements_at_0_K_eV": {"S": 0.0}, "in_equilibrium_with": ["elemental S"]}, "opposite_growth": {"chemical_potentials_from_elements_at_0_K_eV": {"S": -1.34}, "in_equilibrium_with": ["elemental Cu", "solid CuAl₅S₈ from the Materials Project"], "adds_to_formation_energy_eV": 1.34}, "capture_of_a_carrier": {"charge_before": -2, "captures": "hole", "zero_phonon_line_eV": 1.97, "relaxation_energy_eV": null, "mean_phonon_energy_meV": null, "huang_rhys_factor": null, "classical_barrier_to_nonradiative_capture_eV": null, "emission_peak_if_radiative_eV": null, "emission_width_at_300_K_eV": null}}, "structure": {"cell": {"a": 3.709, "c": 5.326}, "sites": [["Cu", "1a", 0, 0, 0], ["Al", "1c", 0.5, 0.5, 0.5], ["S", "2g", 0, 0.5, 0.2529]], "relaxed_in": "r²SCAN", "starting_structure": "a calculated one from the Open Quantum Materials Database"}, "ground_state": {"method": "r²SCAN", "program": "our DFT code", "energy_above_hull_meV_per_atom": 13, "magnetic_order": "none"}, "notes_on_the_results": {"notes": ["Aligned by the mean electrostatic potential, HSE06's valence-band top lies 0.79 eV below r²SCAN's, and its conduction-band bottom level with r²SCAN's, whose gap is 1.97 eV with the supercell's settings. Unless it is said below, a deep level stays put while those edges move, so its depth changes by that edge's shift.", "The level (0/−2) takes more than one electron at once, but there the charge −1 lies 0.08 eV higher, so near that a negative U isn't shown. It isn't known whether the defect can turn positive.", "At a charge of −2, it has 2 Cu at 2.23 to 2.33 Å and 2 Al at 2.31 to 2.35 Å, and one S atom has moved 1.2 Å away from it. At a charge of 0, it has 1 S at 2.16 Å, 1 Cu at 2.23 Å and 2 Al at 2.39 Å, and one S atom has moved 1.1 Å away from it.", "At a charge of −2 the defect can capture a hole from the valence-band top, which frees 1.97 eV. The energy that the atoms then give to phonons is uncertain, since before they move the captured carrier may lie partly in a band, so it isn't given, and nor is what follows from it. Any error in HSE06's gap passes into these energies. This capture is at the level (−1/−2), 1.97 eV above the valence-band top and 0.79 eV below the conduction-band bottom. That isn't among the levels above, since the state at a charge of −1 seems to miss being stable by 0.08 eV (which isn't settled) where it comes nearest. In that state, with one unpaired electron and 64% of the atoms' spin on one Cu and two S, it has 2 Cu at 2.23 to 2.28 Å and 2 Al at 2.38 to 2.41 Å, and one S atom has moved 1.3 Å away from it.", "This method gives each carrier all of its band edge's move from r²SCAN to HSE06, or none of it, though a carrier may really take a part. Carriers that several atoms near the defect share are given none, which may leave the calculated state too low at a charge of +2, +1 and −1. Carriers in a wide orbital are given all of it, which raises the calculated state by 1.6 eV at a charge of +2, and may be too much. So the energy at a charge of +2 or +1 turns on that, and isn't settled.", "These numbers aren't settled, and are only for information. With the Fermi level at the valence-band top, the formation energy came out at 4.58 eV at a charge of +2 and 3.00 eV at +1.", "Each charge's spin was chosen at a k-point that splits degenerate levels, and in PBEsol unless another came close there, so a higher one may be the true one. Only its likeliest places were calculated, so a lower one may have been missed. Only the nearest neighbours are listed, so longer bonds may be left out. HSE06 often makes so wide a gap too narrow, by a few tenths of an eV or, in the widest, by over 2 eV, so levels may lie further from one edge or both than is given, and one just inside the true gap may be missed. The edges' error also passes into the formation energies of charged states, and of those with a shallow or localised carrier.", "The remaining notes are on the crystal's structure and ground state.", "The crystal lies 13 meV per atom above another structure of this formula, a measured one (COD 9009930) in space group I-42d."], "on_the_method": {"known_error": "This sort of defect wasn't checked systematically, but donors' levels deeper than 0.1 eV were 0.4 eV from measured ones on average, and anion vacancies' 0.6 eV; formation energies were 0.5 eV off for Schottky and Frenkel pairs, nearly all in halides, and a like calculation of neutral oxygen vacancies was 0.8 eV off."}}, "run_times": {"this_property": ["Our DFT code, r²SCAN single point (4 atoms, 108 k-points): 5 s on 4 vCPUs (AMD EPYC).", "Our DFT code, HSE06 single point with band energies (4 atoms, 108 k-points, bands at 1 k-point): 11 s on 16 vCPUs (AMD EPYC).", "Our DFT code, r²SCAN single point with band energies (4 atoms, 256 k-points, bands at 4 k-points): 6 s on 4 vCPUs (AMD EPYC).", "Our DFT code, r²SCAN DFPT Γ-point phonons, permittivity and Born charges with their ground state (4 atoms, 192 k-points, further k-points of its own for the field's response): 41 s on 4 vCPUs (AMD EPYC).", "pydefect, finite-size charge corrections, 25 runs: 2 to 5 s each on 4 vCPUs, summing to 59 s.", "Its runs, timed or not, include those on the perfect crystal, and any on an element, but not those behind its hull of competing phases."]}}